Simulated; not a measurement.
{"subject": "A step of wet etching: the Si–O bond of Si(OH)₃–OSi(OH)₂F, attacked in water by F⁻, with 3 further water molecules", "context": "The cluster is a free molecule that stands for one site of SiO₂, with no lattice to hold it. The etchant is met in ammonium fluoride and buffered HF. Clusters and etchants are crossed systematically, so this needn't be a workable etch, and one step's rate isn't a film's etch rate.", "cluster_smiles": "O[Si](O)(F)[O:2][Si:1](O)(O)O", "etchant_smiles": "[F-:3]", "numbered_atoms": "1 is the centre, 2 leaves it, and 3 or an atom like it attacks. Protons on N, O, S and halogens are free to move, so the names are of the starting forms.", "total_charge": -1, "method": {"search": "A learned potential (OrbMol-v2), with a correction for the solvent that we fitted to DFT, searched at random for the complexes, intermediates and saddles, with protons passing directly or by way of the other molecules. It kept only paths on which the named etchant breaks the named bond, though a water may bind the centre too, and which leave the cluster's other bonds whole. So an attack by another of the molecules, on another bond or on a capping group may be faster. Most of that search ran on a quicker network that we taught to copy the potential, which then refined the lowest. All structures are closed shells, so no path by way of radicals, or of the solid's own electrons and holes, was searched.", "structures_and_vibrations": "B3LYP-D4 in PySCF, in a C-PCM continuum of water with SMD's radii (but at least 2 Å for metals), then converged the lowest candidates, followed each saddle downhill to both its ends by relaxations in short steps, and gave the vibrations, by differences of its forces. Its basis is def2-SVP on H to F, and def2-TZVP on heavier atoms without the main groups' f functions, with diffuse functions on N, chalcogens and halogens. Every structure, vibration and energy here is from DFT or beyond. ", "energies": "Final energies are single points by PySCF, in the def2-TZVPD basis with density fitting, in SMD's continuum of water at 25 °C, with SMD18's radii for Br and I and at least 2 Å for each metal. Elements past Kr have def2's scalar-relativistic core potentials, and there is no other relativity, no spin–orbit coupling and no counterpoise correction. The second continuum is C-PCM, with 1.2 times the van der Waals radii (1.32 Å for H, and at least 2.4 Å for metals) and no surface tensions. The values in a vacuum are on the same structures. There most ions with two or more negative charges don't bind their last electrons, which only the basis holds in. CCSD(T) is a composite estimate of its basis limit in a vacuum, with ωB97M-V's solvation energy added: Hartree–Fock in quadruple zeta, MP2's correlation extrapolated from triple and quadruple zeta (both by PySCF), and Psi4's DLPNO-CCSD(T) less its local MP2 in triple zeta, with its normal cut-offs, but for a tight one on pairs and looser ones on triples. The bases are jun-cc-pV(n+d)Z for H, B to F and Al to Cl, cc-pwCVnZ for the d block, and aug-cc-pwCVnZ less its highest diffuse shell for the heavier p block, with core potentials from Cu on. The d block's outer cores and the heavier p block's d shells are correlated, and other cores are frozen. On 14 small reactions of ours, the local approximation was 0.014 eV (0.6% of their mean size) from canonical CCSD(T) on average, and at most 0.04 eV (3%), and bound every complex a little too weakly.", "charges_and_bond_orders": "Charges, Wiberg's bond orders (both in intrinsic atomic orbitals) and frontier levels are ωB97M-V's in SMD. Atoms are numbered by their lines in that point's own structure, and angles are in degrees.", "free_energies": "A free energy adds to each method's energy the zero-point and thermal terms of a rigid rotor and harmonic oscillator, with Grimme's free-rotor entropy for soft modes, at 1 mol/L. Each state is the lowest arrangement that was found for it, with no symmetry number or entropy of conformers, so values are for one bond. Changes of conformer and of hydrogen bonds, the moves of protons away from an intermediate's centre or within the reactants' and products' complexes, and a metal's uptake of water are all taken to be fast.", "barriers_and_rates": "The barrier is the largest rise in free energy along the path, from the separate reactants, their complex, or any intermediate that is reached before that rise's top. B3LYP-D4, with estimated thermal terms, judges which minima off the path are so reached. But where such a minimum seemed deep enough to raise the barrier, and its way in lay within about 30 kJ/mol of that top, ωB97M-V at 25 °C settles it for all methods. Every method's barrier is along the path that is lowest by ωB97M-V, which needn't be its own lowest. Rates are Eyring's, with no tunnelling or recrossing. The continuum is that of pure water at 25 °C at every temperature, which is a rough stand-in for a hot or concentrated bath, and its own entropy is counted in the energy. Bringing molecules together costs a gas's entropy here, so a barrier from the separate reactants probably grows too fast with temperature, by roughly 15 kJ/mol in 100 K, and these rates give no reliable activation energy."}, "known_errors": "These calculations missed their check against measurements, in every method. On 31 measured rates of molecules in water, ωB97M-V's barriers are 13 kJ/mol (17%) off on average, which is over a hundredfold in rate. It orders 49 of 53 clearly different pairs of molecules' rates rightly, but its differences are about as far off as the measured ones are large. Against 19 etch rates of Si, Ge and their compounds, each taken as one site's barrier, it's 27 kJ/mol (30%) off, and orders only 16 of 21 clear pairs rightly, so it doesn't predict selectivities. Its 22 activation energies are 30 kJ/mol (51%) too low on average. No molecule tested an oxidation, fluoride's attack on Si, or any bond of Si or Ge but Si–O, and nothing tested HfO₂, ZrO₂, a low-k film or any III–V compound but AlN. For Si–O bonds, ωB97M-V's barriers are 13 kJ/mol (19%) too high on average for four methylsiloxanes with H₃O⁺ and OH⁻, but 30 (30%) too low against six etch rates of silica. In our own tests, three new searches in place of the one, with an earlier and less thorough way of following them up, moved 102 barriers by 4 kJ/mol (6%) on average, 13 of them by over 10, and by at most 26. Converging and vibrating the structures again in a triple-zeta basis on every atom moved 21 smaller cases' barriers by 1.2 kJ/mol (1.4%) on average, and by at most 4. The forces leave out the grid's response. Adding it, on a finer grid, moved 34 structures' free energies by 0.3 kJ/mol on average (0.4% of a typical barrier), and by at most 3.", "separate_reactants": {"about": "The zero of every level is the cluster alone at 1 mol/L, and the etchant together with its waters at 1 mol/L, each in the continuum.", "cluster": {"centre": "Si2", "centre's_charge": 1.98, "centre's_neighbours": [{"atoms": "Si2–O5", "group": "O(Si), which leaves", "length_ang": 1.629, "bond_order": 0.68, "charge": -1.03, "hydrogen_bonds_accepted": 0}, {"atoms": "Si2–O1", "group": "OH", "length_ang": 1.629, "bond_order": 0.76, "charge": -0.91, "hydrogen_bonds_accepted": 0, "angle_from_the_leaving_atom": 112}, {"atoms": "Si2–O3", "group": "OH", "length_ang": 1.634, "bond_order": 0.76, "charge": -0.91, "hydrogen_bonds_accepted": 0, "angle_from_the_leaving_atom": 104}, {"atoms": "Si2–O4", "group": "OH", "length_ang": 1.628, "bond_order": 0.76, "charge": -0.91, "hydrogen_bonds_accepted": 0, "angle_from_the_leaving_atom": 111}], "highest_filled_eV": -11.588, "lowest_empty_eV": 0.46, "imaginary_modes_counted_as_real_per_cm": ["20i"]}, "etchant_with_its_waters": {"molecules": "F⁻ + 3 H₂O", "highest_filled_eV": -11.043, "imaginary_modes_counted_as_real_per_cm": ["44i"]}}, "mechanism": "associative: the centre takes a new group, and the bond breaks afterwards", "lowest_path_found": [{"point": "the reactants' complex", "molecules": "Si₂H₅O₆F + F⁻ + 3 H₂O", "free_energy_at_25_C_kJ_per_mol": {"ωB97M-V": -5.6, "PBE0-D3(BJ)": -14.0, "r²SCAN-D4": -19.9, "LC-ωPBE-D3(BJ)": -0.8, "ωB97M-V in C-PCM": -15.3}, "energy_without_thermal_terms_by_ωB97M-V_kJ_per_mol": -95.5, "centre": "Si6", "centre's_charge": 1.95, "centre's_neighbours": [{"atoms": "Si6–O5", "group": "O(Si), which leaves", "length_ang": 1.641, "bond_order": 0.68, "charge": -1.03, "hydrogen_bonds_accepted": 0}, {"atoms": "Si6–O7", "group": "OH", "length_ang": 1.631, "bond_order": 0.77, "charge": -0.95, "hydrogen_bonds_accepted": 0, "angle_from_the_leaving_atom": 108}, {"atoms": "Si6–O8", "group": "OH", "length_ang": 1.623, "bond_order": 0.78, "charge": -0.96, "hydrogen_bonds_accepted": 0, "angle_from_the_leaving_atom": 110}, {"atoms": "Si6–O9", "group": "OH", "length_ang": 1.636, "bond_order": 0.75, "charge": -0.92, "hydrogen_bonds_accepted": 0, "angle_from_the_leaving_atom": 111}]}, {"point": "saddle 1", "what": "Between the two ends of its descents, Si6–F10 forms.", "unstable_mode_per_cm": "176i", "that_mode_mostly_changes": ["Si6–F10"], "free_energy_at_25_C_kJ_per_mol": {"ωB97M-V": 30.1, "PBE0-D3(BJ)": 30.1, "r²SCAN-D4": 22.5, "LC-ωPBE-D3(BJ)": 38.5, "ωB97M-V in C-PCM": 19.1}, "energy_without_thermal_terms_by_ωB97M-V_kJ_per_mol": -58.3, "centre": "Si6", "centre's_charge": 1.92, "centre's_neighbours": [{"atoms": "Si6–O5", "group": "O(Si), which leaves", "length_ang": 1.66, "bond_order": 0.64, "charge": -1.03, "hydrogen_bonds_accepted": 0}, {"atoms": "Si6–O7", "group": "OH", "length_ang": 1.649, "bond_order": 0.72, "charge": -0.89, "hydrogen_bonds_accepted": 1, "angle_from_the_leaving_atom": 100}, {"atoms": "Si6–O8", "group": "OH", "length_ang": 1.648, "bond_order": 0.74, "charge": -0.92, "hydrogen_bonds_accepted": 0, "angle_from_the_leaving_atom": 99}, {"atoms": "Si6–O9", "group": "OH", "length_ang": 1.66, "bond_order": 0.7, "charge": -0.89, "hydrogen_bonds_accepted": 1, "angle_from_the_leaving_atom": 99}, {"atoms": "Si6–F10", "group": "F", "length_ang": 2.264, "bond_order": 0.2, "charge": -0.72, "hydrogen_bonds_accepted": 1, "angle_from_the_leaving_atom": 175}]}, {"point": "intermediate 1", "what": "an adduct", "molecules": "Si₂H₅O₆F₂⁻ + 3 H₂O", "free_energy_at_25_C_kJ_per_mol": {"ωB97M-V": 6.0, "PBE0-D3(BJ)": 6.9, "r²SCAN-D4": -0.9, "LC-ωPBE-D3(BJ)": 14.4, "ωB97M-V in C-PCM": -4.1}, "energy_without_thermal_terms_by_ωB97M-V_kJ_per_mol": -92.3, "centre": "Si6", "centre's_charge": 1.91, "centre's_neighbours": [{"atoms": "Si6–O5", "group": "O(Si), which leaves", "length_ang": 1.721, "bond_order": 0.55, "charge": -1.04, "hydrogen_bonds_accepted": 0}, {"atoms": "Si6–O7", "group": "OH", "length_ang": 1.691, "bond_order": 0.67, "charge": -0.89, "hydrogen_bonds_accepted": 1, "angle_from_the_leaving_atom": 92}, {"atoms": "Si6–O8", "group": "OH", "length_ang": 1.689, "bond_order": 0.67, "charge": -0.88, "hydrogen_bonds_accepted": 1, "angle_from_the_leaving_atom": 90}, {"atoms": "Si6–O9", "group": "OH", "length_ang": 1.69, "bond_order": 0.67, "charge": -0.88, "hydrogen_bonds_accepted": 1, "angle_from_the_leaving_atom": 91}, {"atoms": "Si6–F10", "group": "F", "length_ang": 1.76, "bond_order": 0.47, "charge": -0.67, "hydrogen_bonds_accepted": 0, "angle_from_the_leaving_atom": 179}]}, {"point": "saddle 2", "what": "Between the two ends of its descents, Si6–O5 breaks.", "unstable_mode_per_cm": "89i", "that_mode_mostly_changes": ["O5–Si6"], "free_energy_at_25_C_kJ_per_mol": {"ωB97M-V": 40.7, "PBE0-D3(BJ)": 41.4, "r²SCAN-D4": 33.4, "LC-ωPBE-D3(BJ)": 52.4, "ωB97M-V in C-PCM": 31.1}, "energy_without_thermal_terms_by_ωB97M-V_kJ_per_mol": -47.8, "centre": "Si6", "centre's_charge": 1.95, "centre's_neighbours": [{"atoms": "Si6–O5", "group": "O(Si), which leaves", "length_ang": 2.369, "bond_order": 0.19, "charge": -1.07, "hydrogen_bonds_accepted": 1}, {"atoms": "Si6–O7", "group": "OH", "length_ang": 1.65, "bond_order": 0.73, "charge": -0.93, "hydrogen_bonds_accepted": 0, "angle_from_the_leaving_atom": 78}, {"atoms": "Si6–O8", "group": "OH", "length_ang": 1.639, "bond_order": 0.75, "charge": -0.93, "hydrogen_bonds_accepted": 0, "angle_from_the_leaving_atom": 87}, {"atoms": "Si6–O9", "group": "OH", "length_ang": 1.634, "bond_order": 0.76, "charge": -0.93, "hydrogen_bonds_accepted": 0, "angle_from_the_leaving_atom": 85}, {"atoms": "Si6–F10", "group": "F", "length_ang": 1.646, "bond_order": 0.55, "charge": -0.63, "hydrogen_bonds_accepted": 0, "angle_from_the_leaving_atom": 174}]}, {"point": "the products' complex", "molecules": "SiH₂O₃F⁻ + SiH₃O₃F + 3 H₂O", "free_energy_at_25_C_kJ_per_mol": {"ωB97M-V": 21.3, "PBE0-D3(BJ)": 12.2, "r²SCAN-D4": 5.8, "LC-ωPBE-D3(BJ)": 30.0, "ωB97M-V in C-PCM": 12.3}, "energy_without_thermal_terms_by_ωB97M-V_kJ_per_mol": -70.0, "centre": "Si6", "centre's_charge": 1.99, "centre's_neighbours": [{"atoms": "Si6–O5", "group": "O(Si), which leaves", "length_ang": 3.535, "bond_order": 0, "charge": -1.07, "hydrogen_bonds_accepted": 2}, {"atoms": "Si6–O7", "group": "OH", "length_ang": 1.612, "bond_order": 0.81, "charge": -0.97, "hydrogen_bonds_accepted": 0}, {"atoms": "Si6–O8", "group": "OH", "length_ang": 1.636, "bond_order": 0.74, "charge": -0.92, "hydrogen_bonds_accepted": 1}, {"atoms": "Si6–O9", "group": "OH", "length_ang": 1.622, "bond_order": 0.78, "charge": -0.94, "hydrogen_bonds_accepted": 0}, {"atoms": "Si6–F10", "group": "F", "length_ang": 1.613, "bond_order": 0.61, "charge": -0.59, "hydrogen_bonds_accepted": 0}]}], "barrier": {"at_25_C_kJ_per_mol": {"ωB97M-V": 46.3, "PBE0-D3(BJ)": 55.4, "r²SCAN-D4": 53.2, "LC-ωPBE-D3(BJ)": 53.2, "ωB97M-V in C-PCM": 46.4}, "range_over_the_methods_kJ_per_mol": 9.1, "that_range_as_percent_of_ωB97M-V's_barrier": 20, "by_ωB97M-V_it_runs": "from the reactants' complex to saddle 2", "its_parts_by_ωB97M-V_kJ_per_mol": {"energy_in_a_vacuum": 77.4, "the_continuum": -29.7, "zero_point_energy": -1.2, "thermal_enthalpy": -0.1, "minus_T_times_entropy": -0.2}, "the_same_rise_by_the_structures'_B3LYP-D4_kJ_per_mol": 63.0}, "rates": [{"celsius": 25, "barrier_by_ωB97M-V_kJ_per_mol": 46.3, "log10_of_the_rate_per_second_with_1_mol_per_L_of_etchant": {"ωB97M-V": 4.7, "PBE0-D3(BJ)": 3.1, "r²SCAN-D4": 3.5, "LC-ωPBE-D3(BJ)": 3.5, "ωB97M-V in C-PCM": 4.7}, "log10_of_the_dilute_rate_constant_from_the_separate_reactants_by_ωB97M-V_L_per_mol_s": 5.7}, {"celsius": 80, "barrier_by_ωB97M-V_kJ_per_mol": 54.1, "log10_of_the_rate_per_second_with_1_mol_per_L_of_etchant": {"ωB97M-V": 4.9, "PBE0-D3(BJ)": 4.7, "r²SCAN-D4": 5.0, "LC-ωPBE-D3(BJ)": 3.1, "ωB97M-V in C-PCM": 6.0}}], "net_reaction": {"about": "That bond's reaction with the neutral reagent, between separate molecules in the continuum with no explicit water, each at 1 mol/L but for water, which is pure. Against eight measured equilibria, ωB97M-V's net reactions are 28 kJ/mol (109%) too favourable for the four in which HF replaces a borate's OH, and 6 (47%) off on average for the rest. Against the NBS tables (Wagman et al., J. Phys. Chem. Ref. Data 11, Suppl. 2, 1982), ωB97M-V in SMD hydrates a lone HF 14 kJ/mol (43%) too weakly, and a water 4 kJ/mol (16%) too strongly, which by itself makes the side with HF too high.", "smiles": "F + O[Si](O)(O)O[Si](O)(O)F >> O[Si](O)(O)F + O[Si](O)(O)F", "free_energy_at_25_C_kJ_per_mol": {"ωB97M-V": -32.3, "PBE0-D3(BJ)": -30.6, "r²SCAN-D4": -34.7, "LC-ωPBE-D3(BJ)": -29.4, "CCSD(T)": -31.2, "ωB97M-V in C-PCM": -28.9}, "energy_without_thermal_terms_by_ωB97M-V_kJ_per_mol": -20.5}, "starts_in_the_search": 10053, "series": ["Si(OH)₃ bound to another Si through O, in which what changes is the group that leaves", "Si(OH)₃–OSi(OH)₂F with each etchant"], "structures_ang": {"the separate cluster": ["O -1.373 -2.008 1.056", "Si -1.193 -0.834 -0.059", "O -0.459 -1.336 -1.431", "O -2.723 -0.322 -0.278", "O -0.245 0.373 0.488", "Si 1.176 1.127 0.499", "O 1.483 1.993 -0.837", "O 2.341 0.025 0.709", "F 1.125 2.130 1.755", "H -0.593 -2.498 1.358", "H -0.848 -2.066 -1.935", "H -2.898 0.391 -0.910", "H 0.929 2.752 -1.075", "H 3.277 0.275 0.660"], "the reactants' complex": ["O 0.950 -1.483 -1.224", "Si 1.769 -0.785 -0.007", "O 1.311 -1.285 1.458", "F 3.313 -1.212 -0.170", "O 1.735 0.824 -0.169", "Si 0.998 2.266 0.092", "O -0.001 2.565 -1.161", "O 0.276 2.265 1.546", "O 2.099 3.473 0.175", "F -0.687 0.019 2.272", "O -1.114 -2.992 -0.576", "O -2.292 -0.731 0.397", "O -1.238 0.316 -1.937", "H 0.229 -2.140 -0.987", "H 0.506 -0.817 1.857", "H -0.512 1.779 -1.504", "H -0.137 1.407 1.871", "H 2.508 3.783 -0.646", "H -1.638 -2.262 -0.159", "H -0.943 -3.626 0.137", "H -1.732 -0.417 1.166", "H -3.215 -0.668 0.684", "H -0.468 -0.283 -1.983", "H -1.716 0.004 -1.133"], "saddle 1": ["O 0.190 3.097 -1.215", "Si -0.735 1.824 -1.601", "O -2.136 1.861 -0.782", "F -1.062 2.036 -3.169", "O 0.016 0.410 -1.481", "Si 0.539 -0.858 -0.545", "O 0.942 -0.053 0.837", "O 1.764 -1.392 -1.510", "O -0.862 -1.748 -0.498", "F 1.200 -2.702 0.587", "O 1.617 2.585 0.985", "O -3.300 -0.525 -0.471", "O 1.863 -1.727 2.831", "H 0.735 3.013 -0.383", "H -2.639 1.005 -0.682", "H 1.268 -0.566 1.613", "H 2.169 -2.186 -1.124", "H -0.723 -2.568 0.005", "H 1.220 2.952 1.789", "H 1.410 1.618 1.012", "H -2.474 -1.067 -0.490", "H -3.809 -0.807 -1.247", "H 1.623 -2.295 2.041", "H 1.184 -1.909 3.497"], "intermediate 1": ["O 0.425 2.290 -1.455", "Si -0.848 1.540 -0.779", "O -1.406 2.453 0.450", "F -1.996 1.560 -1.929", "O -0.611 0.008 -0.408", "Si 0.050 -1.090 0.740", "O 1.220 0.032 1.221", "O 0.404 -2.180 -0.502", "O -1.426 -1.188 1.557", "F 0.718 -2.238 1.895", "O 2.686 0.958 -0.951", "O -2.966 0.977 2.062", "O 1.976 -1.213 -2.532", "H 1.319 1.868 -1.317", "H -2.039 1.998 1.069", "H 1.785 -0.294 1.937", "H 0.809 -2.998 -0.181", "H -1.397 -1.786 2.318", "H 2.546 0.204 -1.572", "H 2.309 0.627 -0.103", "H -2.469 0.134 1.894", "H -3.851 0.829 1.696", "H 1.404 -0.908 -3.253", "H 1.356 -1.582 -1.855"], "saddle 2": ["O -1.205 0.313 2.067", "Si -0.904 -1.099 1.299", "O -2.327 -1.829 0.860", "F -0.284 -2.048 2.466", "O 0.024 -1.025 0.029", "Si -0.552 -0.826 -2.261", "O 0.777 -1.801 -2.329", "O -1.991 -1.507 -1.868", "O -0.366 0.778 -2.008", "F -0.794 -0.750 -3.887", "O -0.414 2.226 0.362", "O 2.502 -0.133 0.250", "O 2.197 2.446 0.980", "H -0.998 1.113 1.517", "H -3.134 -1.651 1.366", "H 1.090 -2.009 -1.434", "H -2.200 -1.675 -0.926", "H -0.349 1.153 -1.099", "H -0.846 3.084 0.233", "H 0.530 2.422 0.610", "H 2.959 -0.717 0.873", "H 1.563 -0.486 0.194", "H 2.385 1.491 0.771", "H 2.337 2.530 1.935"], "the products' complex": ["O -0.839 0.001 2.440", "Si -0.751 -1.446 1.680", "O -2.097 -1.664 0.724", "F -0.907 -2.489 2.915", "O 0.534 -1.727 0.813", "Si -0.397 -0.376 -2.318", "O 0.403 -1.643 -1.725", "O -1.689 0.021 -1.395", "O 0.486 0.952 -2.615", "F -0.919 -0.809 -3.781", "O 2.608 -0.105 0.850", "O 1.571 2.015 -0.399", "O -1.002 2.001 0.614", "H -0.882 0.791 1.837", "H -2.968 -1.535 1.130", "H 0.470 -1.721 -0.700", "H -1.988 -0.639 -0.723", "H 0.931 1.392 -1.841", "H 2.846 0.064 1.774", "H 1.823 -0.734 0.889", "H 2.026 1.273 0.093", "H 2.208 2.742 -0.460", "H -1.392 1.489 -0.123", "H -0.073 2.146 0.320"]}, "run_times": ["search by a learned potential (OrbMol-v2) plus a model of solvation (24 atoms): 550 s on 32 vCPUs (AMD EPYC).", "convergence of saddles, with the descents to their ends, by B3LYP-D4 in C-PCM water, in PySCF, 2 runs (24 atoms): 398 to 559 s each on 8 vCPUs (AMD EPYC).", "relaxation of the lowest candidates by B3LYP-D4 in C-PCM water, in PySCF, 4 runs (14 to 24 atoms): 283 to 419 s each on 8 vCPUs (AMD EPYC, Intel Xeon).", "vibrations by B3LYP-D4 in C-PCM water, in PySCF, 6 runs (14 to 24 atoms): 184 to 1,051 s each on 16 vCPUs (AMD EPYC, Intel Xeon).", "search by a learned potential (OrbMol-v2) plus a model of solvation, 2 runs (10 to 14 atoms): 110 to 170 s each on 16 vCPUs (Intel Xeon).", "relaxation of the lowest candidates by B3LYP-D4 in C-PCM water, in PySCF, 3 runs (2 to 10 atoms): 12 to 149 s each on 4 vCPUs (AMD EPYC, Intel Xeon).", "vibrations by B3LYP-D4 in C-PCM water, in PySCF, 3 runs (2 to 10 atoms): 7 to 75 s each on 4 vCPUs (AMD EPYC, Intel Xeon).", "search by a learned potential (OrbMol-v2) plus a model of solvation, 2 runs (2 to 8 atoms): 11 to 142 s each on 4 vCPUs (AMD EPYC).", "def2-TZVPD single points in PySCF, in four functionals in SMD water, and in ωB97M-V also in C-PCM and a vacuum, 9 runs (2 to 24 atoms): 11 to 1,102 s each on 4 vCPUs (AMD EPYC, Intel Xeon)."]}